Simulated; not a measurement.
{"formula": "BSeF", "space_group": "C2/m", "property": "relaxed structure and formation energy", "method": {"name": "r²SCAN+rVV10", "program": "dft", "known_error": "On crystals of molecules or chains in our tests, it missed measured formation enthalpies by 0.07 eV per atom and volumes by 3% on average; but in 131 F-rich crystals, r²SCAN+rVV10, mostly without a U, made every volume smaller than the measured one, by 6% on average. Its competing phases and elements may have used any of our builds. Put on one zero, their energies agreed within 0.13 meV per atom in nine of ten, but about one magnetic run in fifty ended in another state."}, "notes": ["DFT took every step of the relaxation. No distortion of lower symmetry was looked for, except any that an order of spins or orbitals brings, so the crystal may be unstable against one.", "The hull is built from a list of measured and predicted phases of these elements, in the same method. Most of those were relaxed by a learned potential and then loosely by DFT, which in a few left the potential's cell as it was.", "Our list of phases has no other structure of this formula, so none was compared.", "The gap in r²SCAN+rVV10 is typically 20 to 30% too narrow, by our tests."], "values": {"formation_energy_eV_per_atom": -1.362, "energy_above_hull_meV_per_atom": 88, "cohesive_energy_eV_per_atom": 4.66, "band_gap_eV": 2.19, "gap_is_direct": false, "least_direct_gap_eV": 2.41, "density_g_per_cm3": 3.7, "volume_Å3_per_atom": 16.27, "magnetic_order": "none", "dimensions_of_bonding": 1, "is_polar": false, "nearest_neighbours_Å": {"B–F": 1.34, "B–Se": 2.1}, "neighbours": {"B": "1 F at 1.34 Å and 3 Se (2 at 2.10 and 1 at 2.15 Å)", "Se": "3 B (2 at 2.10 and 1 at 2.15 Å)", "F": "1 B at 1.34 Å"}, "lowest_mixture_of_other_formulas": [{"formula": "BF3", "space_group": "P2_1/c", "share_of_atoms": 0.444, "formation_energy_eV_per_atom": -3.015, "structure_is_from": "the Materials Project"}, {"formula": "BSe2", "space_group": "P2_1/c", "share_of_atoms": 0.333, "formation_energy_eV_per_atom": -0.17, "structure_is_from": "the Materials Project"}, {"formula": "BSe", "space_group": "C2/m", "share_of_atoms": 0.222, "formation_energy_eV_per_atom": -0.238, "structure_is_from": "our own calculations"}], "energy_above_that_mixture_meV_per_atom": 88}, "structure": {"cell": {"a": 11.81, "b": 3.273, "c": 5.052, "beta": 90.97}, "sites": [["B", "4i", 0.1597, 0, 0.4457], ["Se", "4i", 0.3286, 0, 0.2943], ["F", "4i", 0.074, 0, 0.2697]], "relaxed_in": "r²SCAN+rVV10", "before_relaxation": {"source": "a calculated one from the Alexandria database", "space_group": "P-1", "cell": {"a": 3.291, "b": 5.927, "c": 6.645, "alpha": 70.37, "beta": 76.68, "gamma": 89.8}, "sites": [["B", "2i", 0.1818, 0.0546, 0.1463], ["Se", "2i", 0.3455, 0.1839, 0.7917], ["F", "2i", 0.1337, 0.2199, 0.2476]]}}, "notes_on_the_results": {"notes": ["The crystal's relaxation began in space group P-1 with 6 atoms in the primitive cell, and ended within 0.03 Å of the higher symmetry of space group C2/m.", "Through its 3 Se and 1 F, B shares edges with 2 B, and corners with 2 B (B–Se–B 102°).", "The strongest bonds, judged by their lengths, form chains, and the shortest contact between those is F–F at 2.93 Å.", "The formation energy is relative to α-rhombohedral B, trigonal Se and F₂ molecules.", "No moments survive from a start with parallel spins.", "The band gap is indirect, from Γ to the zone-boundary point k = (1, 0, −0.5). The least direct gap lies at a point near k = (0.67, 0, −0.5). Here k is in the reciprocal axes of the conventional cell."]}, "run_times": {"relaxation_and_ground_state": ["The learned potential PET-MAD, first guess at the structure, which DFT may not use (6 atoms): 13 s on 4 vCPUs (AMD EPYC).", "r²SCAN+rVV10 single point, 2 runs (6 atoms, 96 k-points, spin-polarised): 6 to 8 s each on 4 vCPUs (AMD EPYC).", "r²SCAN+rVV10 relaxation, 5 runs (6 atoms): from 5 s (384 k-points, 3 steps) to 14 s (112 k-points, 5 steps) on 16 vCPUs, summing to 42 s.", "r²SCAN+rVV10 relaxation, 3 runs (6 atoms): from 7 s (60 k-points, 2 steps) to 11 s (60 k-points, 13 steps) on 4 vCPUs (AMD EPYC), summing to 28 s.", "r²SCAN+rVV10 single point with band energies (6 atoms, 90 k-points, bands at 298 k-points): 4 s on 16 vCPUs (AMD EPYC).", "r²SCAN+rVV10 single point with band energies (6 atoms, 90 k-points, bands at 53 k-points): 9 s on 4 vCPUs (Intel Xeon).", "Together these used 17 vCPU-minutes."]}}